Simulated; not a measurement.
{"formula": "CaFe2In3", "space_group": "Cmcm", "property": "altermagnetism and spin splitting", "method": {"name": "r²SCAN", "program": "dft", "known_error": "Its classing of a given order agreed with a second analysis for all 137 antiferromagnets in our tests, so it is as sure as the calculated order and structure."}, "notes": ["These values belong to the calculated collinear order, which may well not be the real one, and another order would have others.", "The remaining notes are on the crystal's structure and ground state.", "r²SCAN puts the magnetic metals Cr, Fe and Co too low in energy beside many of their compounds, so one that has been made can seem unstable, most of all where that element is among its competing phases.", "r²SCAN can give a metal moments that are too large, or that the real one lacks, and can choose the wrong order."], "values": {"is_altermagnet": false, "largest_spin_moment_within_a_sphere_μB": 2.81, "best_other_order_less_best_altermagnet_meV_per_magnetic_atom": -294}, "structure": {"cell": {"a": 10.445, "b": 9.142, "c": 5.466}, "sites": [["Ca", "4c", 0, 0.1389, 0.25], ["Fe", "8e", 0.2727, 0, 0], ["In", "4c", 0, 0.5344, 0.25], ["In", "8g", 0.1909, 0.7679, 0.25]], "relaxed_in": "r²SCAN", "starting_structure": "a guess, made by putting other elements into a known structure and scaling its cell"}, "ground_state": {"method": "r²SCAN", "program": "dft", "energy_above_hull_meV_per_atom": 264, "magnetic_order": "antiferromagnetic"}, "notes_on_the_results": {"notes": ["In the calculated order, spins are parallel out to 2.73 Å, and opposed in all of the Fe–Fe pairs at 4.60 Å and in none at 4.75 Å. The real crystal's pattern can be another.", "It isn't an altermagnet, since a translation takes one spin's atoms to the other's, which makes the two spins' bands the same at every k-point. Of the orders that were searched, the best altermagnet lies 294 meV per Fe higher. That compares the best order of each sort on the structure and k-points of the search's rougher runs, and so leaves out what each gains by relaxing."]}}